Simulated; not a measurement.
{"series": "X–H + H in a bond of the channel → bare X + H₂, in a cell of charge +1 (X is the site's own atom), at the dangling bond that H112 leaves in a stack of SiO₂ on relaxed Si₀.₇₅Ge₀.₂₅(001), and in stacks of the same bonding, by the channel's share of Ge", "what_changes": "the channel's share of Ge", "about": "These values are gathered from the members' own records, and the series may have further members that aren't given here. A pair of members is compared in the methods that have both. The methods disagree on it if two put it in opposite orders, each by more than any stated margin, and it's otherwise too close to tell if one is within that margin. Signs are counted likewise. A percentage is null where the mean size is within the margin. Agreement between methods doesn't show that they're right.", "quantities": [{"quantity": "the barrier from the start, in eV", "methods_and_checks": [{"for": ["25%: a dangling bond on Ge, backed by three Si, with Si₀.₇₅Ge₀.₂₅"], "about": "Plane-wave PAW DFT, with waves that fade out about a cutoff of 510 eV and end at 561, the one k-point (¼, ¼, ¼) and 0.01 eV of Gaussian smearing. A learned potential proposed each route, and r²SCAN and HSE06 each relaxed its ends and its elastic band, unless a member's note says otherwise. The other hybrids are single points on HSE06's path, and the other functionals on r²SCAN's. Each member has its own lowest route, so the partner atoms can differ, as well as what the series changes. A route has a start and an end. Each is this route's own local minimum, with the reactants or the products side by side, and their lowest form can lie well under it. A site alone was relaxed once from the clean stack's structure, with no search for lower forms. Against 10 measured activation energies of H₂'s reaction with dangling bonds and of the H's loss, with zero-point terms, HSE06 was 0.35 eV off on average (16% of their size). That missed our marks, but beat predicting no change between like cases. The others' mean misses were: HISS 0.36 eV (17%), r²SCAN 0.39 eV (18%). At the Si and Ge of a channel, its barriers counted from H₂ in the gas were on average 0.33 eV too low (21%), and its energies to free an H atom 0.48 eV too high (18%). Some of the measured barriers count from H₂ dissolved in the oxide, which could move that first error by 0.1 eV (6%) either way. Those are all in Si, SiGe, SiC or SiO₂, and no other material's, passivant's or step's energy was checked. On SiO₂ on relaxed Si₀.₇₅Ge₀.₂₅(001): The alloy's order has two planes of pure Si and two of half Ge in turn, which a trend with depth will follow."}, {"for": ["50%: a dangling bond on Ge, backed by two Si and one Ge, with Si₀.₅Ge₀.₅"], "about": "Plane-wave PAW DFT, with waves that fade out about a cutoff of 510 eV and end at 561, the one k-point (¼, ¼, ¼) and 0.01 eV of Gaussian smearing. A learned potential proposed each route, and r²SCAN and HSE06 each relaxed its ends and its elastic band, unless a member's note says otherwise. The other hybrids are single points on HSE06's path, and the other functionals on r²SCAN's. Each member has its own lowest route, so the partner atoms can differ, as well as what the series changes. A route has a start and an end. Each is this route's own local minimum, with the reactants or the products side by side, and their lowest form can lie well under it. A site alone was relaxed once from the clean stack's structure, with no search for lower forms. Against 10 measured activation energies of H₂'s reaction with dangling bonds and of the H's loss, with zero-point terms, HSE06 was 0.35 eV off on average (16% of their size). That missed our marks, but beat predicting no change between like cases. The others' mean misses were: HISS 0.36 eV (17%), r²SCAN 0.39 eV (18%). At the Si and Ge of a channel, its barriers counted from H₂ in the gas were on average 0.33 eV too low (21%), and its energies to free an H atom 0.48 eV too high (18%). Some of the measured barriers count from H₂ dissolved in the oxide, which could move that first error by 0.1 eV (6%) either way. Those are all in Si, SiGe, SiC or SiO₂, and no other material's, passivant's or step's energy was checked. For SiO₂ on relaxed Si₀.₅Ge₀.₅(001), the HSE06 barrier for electrons from Si₀.₅Ge₀.₅ into amorphous SiO₂, as a mean over its interfaces, is 0.82 eV (27%) under one laboratory's measurement. "}, {"for": ["75%: a dangling bond on Ge, backed by two Ge and one Si, with Si₀.₂₅Ge₀.₇₅"], "about": "Plane-wave PAW DFT, with waves that fade out about a cutoff of 510 eV and end at 561, the one k-point (¼, ¼, ¼) and 0.01 eV of Gaussian smearing. A learned potential proposed each route, and r²SCAN and HSE06 each relaxed its ends and its elastic band, unless a member's note says otherwise. The other hybrids are single points on HSE06's path, and the other functionals on r²SCAN's. Each member has its own lowest route, so the partner atoms can differ, as well as what the series changes. A route has a start and an end. Each is this route's own local minimum, with the reactants or the products side by side, and their lowest form can lie well under it. A site alone was relaxed once from the clean stack's structure, with no search for lower forms. Against 10 measured activation energies of H₂'s reaction with dangling bonds and of the H's loss, with zero-point terms, HSE06 was 0.35 eV off on average (16% of their size). That missed our marks, but beat predicting no change between like cases. The others' mean misses were: HISS 0.36 eV (17%), r²SCAN 0.39 eV (18%). At the Si and Ge of a channel, its barriers counted from H₂ in the gas were on average 0.33 eV too low (21%), and its energies to free an H atom 0.48 eV too high (18%). Some of the measured barriers count from H₂ dissolved in the oxide, which could move that first error by 0.1 eV (6%) either way. Those are all in Si, SiGe, SiC or SiO₂, and no other material's, passivant's or step's energy was checked. For SiO₂ on relaxed Si₀.₂₅Ge₀.₇₅(001), the HSE06 barrier for electrons from Si₀.₂₅Ge₀.₇₅ into amorphous SiO₂, as a mean over its interfaces, is 0.81 eV (26%) under one laboratory's measurement. On SiO₂ on relaxed Si₀.₂₅Ge₀.₇₅(001): The alloy's order has two planes of pure Ge and two of half Ge in turn, which a trend with depth will follow."}], "members": [{"member": "25%: a dangling bond on Ge, backed by three Si, with Si₀.₇₅Ge₀.₂₅", "note": "In r²SCAN another route's start, with the reactants placed otherwise, lies 0.13 eV under this one's, so the barrier from there is that much higher.", "HSE06": 0.89, "HISS": 1.03, "r²SCAN": 0.88}, {"member": "50%: a dangling bond on Ge, backed by two Si and one Ge, with Si₀.₅Ge₀.₅", "note": "In r²SCAN another route's start, with the reactants placed otherwise, lies 0.14 eV under this one's, so the barrier from there is that much higher.", "HSE06": 0.92, "HISS": 1.06, "r²SCAN": 0.92}, {"member": "75%: a dangling bond on Ge, backed by two Ge and one Si, with Si₀.₂₅Ge₀.₇₅", "note": "In r²SCAN another route's start, with the reactants placed otherwise, lies 0.10 eV under this one's, so the barrier from there is that much higher.", "HSE06": 0.96, "HISS": 1.09, "r²SCAN": 0.96}], "agreement": {"margin": 0.05, "all methods": {"on_each_member's_sign": {"agree": 3, "disagree": 0}, "on_each_pair's_order": {"agree": 1, "disagree": 0, "too_close_to_tell": 2}}, "HISS against HSE06": {"on_each_member's_sign": {"agree": 3, "disagree": 0}, "on_each_pair's_order": {"agree": 1, "disagree": 0, "too_close_to_tell": 2}, "mean_difference": 0.137, "mean_absolute_difference_as_percent_of_the_mean_size": 14.8, "mean_absolute_difference_in_changes_between_members_as_percent_of_their_mean_size": null}, "r²SCAN against HSE06": {"on_each_member's_sign": {"agree": 3, "disagree": 0}, "on_each_pair's_order": {"agree": 1, "disagree": 0, "too_close_to_tell": 2}, "mean_difference": -0.00333, "mean_absolute_difference_as_percent_of_the_mean_size": 0.4, "mean_absolute_difference_in_changes_between_members_as_percent_of_their_mean_size": null}}}, {"quantity": "the reverse barrier, in eV", "methods_and_checks": [{"for": ["25%: a dangling bond on Ge, backed by three Si, with Si₀.₇₅Ge₀.₂₅"], "about": "Plane-wave PAW DFT, with waves that fade out about a cutoff of 510 eV and end at 561, the one k-point (¼, ¼, ¼) and 0.01 eV of Gaussian smearing. A learned potential proposed each route, and r²SCAN and HSE06 each relaxed its ends and its elastic band, unless a member's note says otherwise. The other hybrids are single points on HSE06's path, and the other functionals on r²SCAN's. Each member has its own lowest route, so the partner atoms can differ, as well as what the series changes. A route has a start and an end. Each is this route's own local minimum, with the reactants or the products side by side, and their lowest form can lie well under it. A site alone was relaxed once from the clean stack's structure, with no search for lower forms. Against 10 measured activation energies of H₂'s reaction with dangling bonds and of the H's loss, with zero-point terms, HSE06 was 0.35 eV off on average (16% of their size). That missed our marks, but beat predicting no change between like cases. The others' mean misses were: HISS 0.36 eV (17%), r²SCAN 0.39 eV (18%). At the Si and Ge of a channel, its barriers counted from H₂ in the gas were on average 0.33 eV too low (21%), and its energies to free an H atom 0.48 eV too high (18%). Some of the measured barriers count from H₂ dissolved in the oxide, which could move that first error by 0.1 eV (6%) either way. Those are all in Si, SiGe, SiC or SiO₂, and no other material's, passivant's or step's energy was checked. On SiO₂ on relaxed Si₀.₇₅Ge₀.₂₅(001): The alloy's order has two planes of pure Si and two of half Ge in turn, which a trend with depth will follow."}, {"for": ["50%: a dangling bond on Ge, backed by two Si and one Ge, with Si₀.₅Ge₀.₅"], "about": "Plane-wave PAW DFT, with waves that fade out about a cutoff of 510 eV and end at 561, the one k-point (¼, ¼, ¼) and 0.01 eV of Gaussian smearing. A learned potential proposed each route, and r²SCAN and HSE06 each relaxed its ends and its elastic band, unless a member's note says otherwise. The other hybrids are single points on HSE06's path, and the other functionals on r²SCAN's. Each member has its own lowest route, so the partner atoms can differ, as well as what the series changes. A route has a start and an end. Each is this route's own local minimum, with the reactants or the products side by side, and their lowest form can lie well under it. A site alone was relaxed once from the clean stack's structure, with no search for lower forms. Against 10 measured activation energies of H₂'s reaction with dangling bonds and of the H's loss, with zero-point terms, HSE06 was 0.35 eV off on average (16% of their size). That missed our marks, but beat predicting no change between like cases. The others' mean misses were: HISS 0.36 eV (17%), r²SCAN 0.39 eV (18%). At the Si and Ge of a channel, its barriers counted from H₂ in the gas were on average 0.33 eV too low (21%), and its energies to free an H atom 0.48 eV too high (18%). Some of the measured barriers count from H₂ dissolved in the oxide, which could move that first error by 0.1 eV (6%) either way. Those are all in Si, SiGe, SiC or SiO₂, and no other material's, passivant's or step's energy was checked. For SiO₂ on relaxed Si₀.₅Ge₀.₅(001), the HSE06 barrier for electrons from Si₀.₅Ge₀.₅ into amorphous SiO₂, as a mean over its interfaces, is 0.82 eV (27%) under one laboratory's measurement. "}, {"for": ["75%: a dangling bond on Ge, backed by two Ge and one Si, with Si₀.₂₅Ge₀.₇₅"], "about": "Plane-wave PAW DFT, with waves that fade out about a cutoff of 510 eV and end at 561, the one k-point (¼, ¼, ¼) and 0.01 eV of Gaussian smearing. A learned potential proposed each route, and r²SCAN and HSE06 each relaxed its ends and its elastic band, unless a member's note says otherwise. The other hybrids are single points on HSE06's path, and the other functionals on r²SCAN's. Each member has its own lowest route, so the partner atoms can differ, as well as what the series changes. A route has a start and an end. Each is this route's own local minimum, with the reactants or the products side by side, and their lowest form can lie well under it. A site alone was relaxed once from the clean stack's structure, with no search for lower forms. Against 10 measured activation energies of H₂'s reaction with dangling bonds and of the H's loss, with zero-point terms, HSE06 was 0.35 eV off on average (16% of their size). That missed our marks, but beat predicting no change between like cases. The others' mean misses were: HISS 0.36 eV (17%), r²SCAN 0.39 eV (18%). At the Si and Ge of a channel, its barriers counted from H₂ in the gas were on average 0.33 eV too low (21%), and its energies to free an H atom 0.48 eV too high (18%). Some of the measured barriers count from H₂ dissolved in the oxide, which could move that first error by 0.1 eV (6%) either way. Those are all in Si, SiGe, SiC or SiO₂, and no other material's, passivant's or step's energy was checked. For SiO₂ on relaxed Si₀.₂₅Ge₀.₇₅(001), the HSE06 barrier for electrons from Si₀.₂₅Ge₀.₇₅ into amorphous SiO₂, as a mean over its interfaces, is 0.81 eV (26%) under one laboratory's measurement. On SiO₂ on relaxed Si₀.₂₅Ge₀.₇₅(001): The alloy's order has two planes of pure Ge and two of half Ge in turn, which a trend with depth will follow."}], "members": [{"member": "25%: a dangling bond on Ge, backed by three Si, with Si₀.₇₅Ge₀.₂₅", "note": "In r²SCAN another route's start, with the reactants placed otherwise, lies 0.13 eV under this one's, so the barrier from there is that much higher.", "HSE06": 0.78, "HISS": 0.84, "r²SCAN": 0.83}, {"member": "50%: a dangling bond on Ge, backed by two Si and one Ge, with Si₀.₅Ge₀.₅", "note": "In r²SCAN another route's start, with the reactants placed otherwise, lies 0.14 eV under this one's, so the barrier from there is that much higher.", "HSE06": 0.82, "HISS": 0.84, "r²SCAN": 0.87}, {"member": "75%: a dangling bond on Ge, backed by two Ge and one Si, with Si₀.₂₅Ge₀.₇₅", "note": "In r²SCAN another route's start, with the reactants placed otherwise, lies 0.10 eV under this one's, so the barrier from there is that much higher.", "HSE06": 0.77, "HISS": 0.79, "r²SCAN": 0.82}], "agreement": {"margin": 0.05, "all methods": {"on_each_member's_sign": {"agree": 3, "disagree": 0}, "on_each_pair's_order": {"agree": 0, "disagree": 0, "too_close_to_tell": 3}}, "HISS against HSE06": {"on_each_member's_sign": {"agree": 3, "disagree": 0}, "on_each_pair's_order": {"agree": 0, "disagree": 0, "too_close_to_tell": 3}, "mean_difference": 0.0333, "mean_absolute_difference_as_percent_of_the_mean_size": 4.2, "mean_absolute_difference_in_changes_between_members_as_percent_of_their_mean_size": null}, "r²SCAN against HSE06": {"on_each_member's_sign": {"agree": 3, "disagree": 0}, "on_each_pair's_order": {"agree": 0, "disagree": 0, "too_close_to_tell": 3}, "mean_difference": 0.05, "mean_absolute_difference_as_percent_of_the_mean_size": 6.3, "mean_absolute_difference_in_changes_between_members_as_percent_of_their_mean_size": null}}}, {"quantity": "the reaction energy, in eV", "methods_and_checks": [{"for": ["25%: a dangling bond on Ge, backed by three Si, with Si₀.₇₅Ge₀.₂₅"], "about": "Plane-wave PAW DFT, with waves that fade out about a cutoff of 510 eV and end at 561, the one k-point (¼, ¼, ¼) and 0.01 eV of Gaussian smearing. A learned potential proposed each route, and r²SCAN and HSE06 each relaxed its ends and its elastic band, unless a member's note says otherwise. The other hybrids are single points on HSE06's path, and the other functionals on r²SCAN's. Each member has its own lowest route, so the partner atoms can differ, as well as what the series changes. A route has a start and an end. Each is this route's own local minimum, with the reactants or the products side by side, and their lowest form can lie well under it. A site alone was relaxed once from the clean stack's structure, with no search for lower forms. Against 10 measured activation energies of H₂'s reaction with dangling bonds and of the H's loss, with zero-point terms, HSE06 was 0.35 eV off on average (16% of their size). That missed our marks, but beat predicting no change between like cases. The others' mean misses were: HISS 0.36 eV (17%), r²SCAN 0.39 eV (18%). At the Si and Ge of a channel, its barriers counted from H₂ in the gas were on average 0.33 eV too low (21%), and its energies to free an H atom 0.48 eV too high (18%). Some of the measured barriers count from H₂ dissolved in the oxide, which could move that first error by 0.1 eV (6%) either way. Those are all in Si, SiGe, SiC or SiO₂, and no other material's, passivant's or step's energy was checked. On SiO₂ on relaxed Si₀.₇₅Ge₀.₂₅(001): The alloy's order has two planes of pure Si and two of half Ge in turn, which a trend with depth will follow."}, {"for": ["50%: a dangling bond on Ge, backed by two Si and one Ge, with Si₀.₅Ge₀.₅"], "about": "Plane-wave PAW DFT, with waves that fade out about a cutoff of 510 eV and end at 561, the one k-point (¼, ¼, ¼) and 0.01 eV of Gaussian smearing. A learned potential proposed each route, and r²SCAN and HSE06 each relaxed its ends and its elastic band, unless a member's note says otherwise. The other hybrids are single points on HSE06's path, and the other functionals on r²SCAN's. Each member has its own lowest route, so the partner atoms can differ, as well as what the series changes. A route has a start and an end. Each is this route's own local minimum, with the reactants or the products side by side, and their lowest form can lie well under it. A site alone was relaxed once from the clean stack's structure, with no search for lower forms. Against 10 measured activation energies of H₂'s reaction with dangling bonds and of the H's loss, with zero-point terms, HSE06 was 0.35 eV off on average (16% of their size). That missed our marks, but beat predicting no change between like cases. The others' mean misses were: HISS 0.36 eV (17%), r²SCAN 0.39 eV (18%). At the Si and Ge of a channel, its barriers counted from H₂ in the gas were on average 0.33 eV too low (21%), and its energies to free an H atom 0.48 eV too high (18%). Some of the measured barriers count from H₂ dissolved in the oxide, which could move that first error by 0.1 eV (6%) either way. Those are all in Si, SiGe, SiC or SiO₂, and no other material's, passivant's or step's energy was checked. For SiO₂ on relaxed Si₀.₅Ge₀.₅(001), the HSE06 barrier for electrons from Si₀.₅Ge₀.₅ into amorphous SiO₂, as a mean over its interfaces, is 0.82 eV (27%) under one laboratory's measurement. "}, {"for": ["75%: a dangling bond on Ge, backed by two Ge and one Si, with Si₀.₂₅Ge₀.₇₅"], "about": "Plane-wave PAW DFT, with waves that fade out about a cutoff of 510 eV and end at 561, the one k-point (¼, ¼, ¼) and 0.01 eV of Gaussian smearing. A learned potential proposed each route, and r²SCAN and HSE06 each relaxed its ends and its elastic band, unless a member's note says otherwise. The other hybrids are single points on HSE06's path, and the other functionals on r²SCAN's. Each member has its own lowest route, so the partner atoms can differ, as well as what the series changes. A route has a start and an end. Each is this route's own local minimum, with the reactants or the products side by side, and their lowest form can lie well under it. A site alone was relaxed once from the clean stack's structure, with no search for lower forms. Against 10 measured activation energies of H₂'s reaction with dangling bonds and of the H's loss, with zero-point terms, HSE06 was 0.35 eV off on average (16% of their size). That missed our marks, but beat predicting no change between like cases. The others' mean misses were: HISS 0.36 eV (17%), r²SCAN 0.39 eV (18%). At the Si and Ge of a channel, its barriers counted from H₂ in the gas were on average 0.33 eV too low (21%), and its energies to free an H atom 0.48 eV too high (18%). Some of the measured barriers count from H₂ dissolved in the oxide, which could move that first error by 0.1 eV (6%) either way. Those are all in Si, SiGe, SiC or SiO₂, and no other material's, passivant's or step's energy was checked. For SiO₂ on relaxed Si₀.₂₅Ge₀.₇₅(001), the HSE06 barrier for electrons from Si₀.₂₅Ge₀.₇₅ into amorphous SiO₂, as a mean over its interfaces, is 0.81 eV (26%) under one laboratory's measurement. On SiO₂ on relaxed Si₀.₂₅Ge₀.₇₅(001): The alloy's order has two planes of pure Ge and two of half Ge in turn, which a trend with depth will follow."}], "members": [{"member": "25%: a dangling bond on Ge, backed by three Si, with Si₀.₇₅Ge₀.₂₅", "note": "In r²SCAN another route's start, with the reactants placed otherwise, lies 0.13 eV under this one's, so the barrier from there is that much higher.", "HSE06": 0.11, "HISS": 0.19, "r²SCAN": 0.05}, {"member": "50%: a dangling bond on Ge, backed by two Si and one Ge, with Si₀.₅Ge₀.₅", "note": "In r²SCAN another route's start, with the reactants placed otherwise, lies 0.14 eV under this one's, so the barrier from there is that much higher.", "HSE06": 0.1, "HISS": 0.22, "r²SCAN": 0.05}, {"member": "75%: a dangling bond on Ge, backed by two Ge and one Si, with Si₀.₂₅Ge₀.₇₅", "note": "In r²SCAN another route's start, with the reactants placed otherwise, lies 0.10 eV under this one's, so the barrier from there is that much higher.", "HSE06": 0.18, "HISS": 0.3, "r²SCAN": 0.14}], "agreement": {"margin": 0.05, "all methods": {"on_each_member's_sign": {"agree": 1, "disagree": 0, "too_close_to_tell": 2}, "on_each_pair's_order": {"agree": 2, "disagree": 0, "too_close_to_tell": 1}}, "HISS against HSE06": {"on_each_member's_sign": {"agree": 3, "disagree": 0}, "on_each_pair's_order": {"agree": 2, "disagree": 0, "too_close_to_tell": 1}, "mean_difference": 0.107, "mean_absolute_difference_as_percent_of_the_mean_size": 82.1, "mean_absolute_difference_in_changes_between_members_as_percent_of_their_mean_size": 50.0}, "r²SCAN against HSE06": {"on_each_member's_sign": {"agree": 1, "disagree": 0, "too_close_to_tell": 2}, "on_each_pair's_order": {"agree": 2, "disagree": 0, "too_close_to_tell": 1}, "mean_difference": -0.05, "mean_absolute_difference_as_percent_of_the_mean_size": 38.5, "mean_absolute_difference_in_changes_between_members_as_percent_of_their_mean_size": 25.0}}}]}